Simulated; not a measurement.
{"formula": "Ti2TaPb", "space_group": "P4/mmm", "property": "electric field gradients and quadrupole couplings", "method": {"name": "r²SCAN", "program": "dft", "known_error": "In our tests on 74 crystals, 83 quadrupole couplings of various elements lay typically 10% from the measured ones, and within 25% four times in five, though small ones can be far off."}, "notes": ["The gradients are for atoms at rest. Vzz is the tensor's principal value of largest size. A coupling is the size of eQVzz/h, for the isotope's tabulated quadrupole moment Q (Stone, IAEA, INDC(NDS)-0833, 2021).", "Spin–orbit coupling is left out, which can move the gradients at and beside Ta and Pb. In our tests it moved some heavy elements' by next to nothing, and Bi's in Bi₂Se₃ by over half.", "We haven't compared a gradient at Pb with measurement, so the known error doesn't cover it."], "caution": "Some of these results are doubtful; see the notes after them.", "structure": {"cell": {"a": 3.443, "c": 6.301}, "sites": [["Ti", "2g", 0, 0, 0.23], ["Ta", "1c", 0.5, 0.5, 0], ["Pb", "1d", 0.5, 0.5, 0.5]], "relaxed_in": "r²SCAN", "starting_structure": "a calculated one from the Open Quantum Materials Database"}, "values": {"sites": {"Ti": {"Vzz_1e21_V_per_m2": -1.03, "asymmetry": 0.0, "Vzz_axis": "along c (towards a neighbouring Ti)", "isotope": "49Ti", "quadrupole_coupling_size_MHz": 6.13, "highest_NQR_line_MHz": 1.31}, "Ta": {"Vzz_1e21_V_per_m2": 32.4, "asymmetry": 0.0, "isotope": "181Ta", "quadrupole_coupling_size_MHz": 2485, "highest_NQR_line_MHz": 532}, "Pb": {"Vzz_1e21_V_per_m2": -16.3, "asymmetry": 0.0}}}, "ground_state": {"method": "r²SCAN", "program": "dft", "energy_above_hull_meV_per_atom": 10, "magnetic_order": "none"}, "notes_on_the_results": {"notes": ["At Ta and Pb, a coarser mesh of k-points may change the gradient by up to a quarter, or by 0.04 × 10²¹ V/m² where it is small."]}, "run_times": {"this_property": ["r²SCAN single point with electric field gradients (4 atoms, 13,312 k-points): 18 s on 16 vCPUs (Intel Xeon).", "r²SCAN single point with electric field gradients (4 atoms, 5,202 k-points): 32 s on 4 vCPUs (Intel Xeon).", "Together these used 6.9 vCPU-minutes."]}}